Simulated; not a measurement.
{"material": "amorphous SiO₂/largely crystalline HfO₂ with an oxide layer of 75% Sm and 25% Al", "family": "dipole layers between amorphous silica and largely crystalline hafnia", "design": {"dopant": "Sm", "codopant": "Al", "share": 25}, "added_cations_1e14_per_cm2": {"Al": 1.81, "Sm": 5.44}, "method": "Learned potentials made this structure. NEP89 quenched the two films, and PET-MAD relaxed them, and then, with every mass set to 25 u, melted the middle of the stack at 5000 K, held it at 3200 K for 4.5 ps, cooled it to 1400 K in 9 ps and then to 100 K, and relaxed it. r²SCAN in our DFT code at 500 eV (PAW, Γ point, dipole correction) then relaxed it for up to 12 steps, towards 0.12 eV/Å. Atoms tagged 0 stayed where the potentials put them, and those tagged 2 moved as one body. The undoped stacks' and crystalline oxides' values were calculated beforehand in our DFT code, with the same PAW files. A threshold shift is the vacuum step of a blank, which is the same stack with a layer of HfO₂, less this stack's. The learned potential is poor for open 4f shells, so it melted Y in place of Sm, and only the DFT relaxation tells the two apart. There Sm is trivalent, with its 4f electrons held in the core, so their levels are left out of the gap.", "check_against_measurements": "This method missed its check: for six elements, differences between mean shifts were 0.32 V off, where 0.25 was allowed and predicting no change gives 0.44. That supports a large change's direction, and not its size. The other quantities are unchecked. Measured with Al alone, in other stacks: +40 mV for each 10¹⁴/cm² (Suarez-Segovia et al., IEEE Electron Device Letters), and +0.12 V for 0.56 nm of its oxide (Zheng et al., IEEE Transactions on Electron Devices, 2022). No measured shift was compared for Sm.", "limits": "There is no silicon channel, gate metal or fixed charge, and the layer was put at the interface by hand. The potentials have no explicit long-range electrostatics. PET-MAD's energies favour large dipoles more than r²SCAN's do, so it probably exaggerates differences between layers. The slab's free faces can set its gap. The melt's height is fixed by an assumed volume for each oxide, which the added thickness mostly repeats.", "note": "This is one small glass. Its step scatters from glass to glass by 0.6 to 1.2 V, depending on the layer, so only the mean of many is a prediction. A state's shares are as our DFT code divides it among the atoms, and another division would give other shares.", "caution": "Some of these results are doubtful; see the notes after them.", "zero_of_the_shifts": "The blank only adds HfO₂ to HfO₂, which should shift nothing, yet its vacuum step lies 0.26 ± 0.05 V from that of the stack with no layer, for an unknown cause. So the zero of these shifts is unsure by about that much, and those from the blank were mostly more negative than the measured ones.", "threshold_shift_of_all_cells_V": {"mean": -0.41, "standard_error": 0.08, "cells": 128, "mean_from_the_stack_with_no_layer": -0.145}, "r2SCAN": {"vacuum_step_hafnia_less_silica_eV": -0.631, "slab_gap_eV": 3.994, "highest_filled_state_shares": {"Si": 0.0, "O": 0.96, "Hf": 0.04, "Sm": 0.0, "Al": 0.0}, "lowest_empty_state_shares": {"Si": 0.01, "O": 0.45, "Hf": 0.48, "Sm": 0.06, "Al": 0.0}, "threshold_shift_V": -1.511, "largest_force_left_eV_per_angstrom": 0.113, "dopants": {"Al": {"effective_coordination_number": 3.98, "oxygen_bond_angstrom": 1.772, "share_of_its_oxygens_on_Si": 0.5, "share_of_its_oxygens_on_Hf": 0.5}, "Sm": {"effective_coordination_number": 5.95, "oxygen_bond_angstrom": 2.394, "share_of_its_oxygens_on_Si": 0.31, "share_of_its_oxygens_on_Hf": 0.76}}, "Si_O_Si_bridges": 41, "oxygens_on_one_Si": 14, "O_O_bonds": 0}, "structure_from_the_learned_potentials": {"cell_angstrom": [10.5, 10.5, 29.0], "elements": "Si Si O O O Si O Si Si O O Si O O Si O O O O O O Si O O Si Si Si Si O O O Si O O O O Si O Si O O O O O Si O O O Si O O Si O Si O O Si O O O Si O Si O O O O O Si O Si O Hf O Hf O O O O O O O O O Hf Hf Hf Hf O O O O O O O Hf Hf Hf O O O O O Hf Hf O O O O Hf O Hf O O O Hf O Hf Hf O Hf O O Hf O O O O Hf Hf Hf O Hf O O O O O Hf O Hf O O O O O O O O Sm Sm Sm Al Al Sm Sm O O O O O Sm O O", "tags": "11010011101110000100101101000010011000100000001101111100010111110011101111111111112121212122211211222122222122221212212212121221212111212111122211111111111111111111", "positions_angstrom": [[6.094, 4.645, 12.372], [5.693, 7.513, 9.492], [6.332, 1.3, 5.178], [4.092, 3.394, 14.752], [5.314, 8.679, 8.385], [4.929, 1.329, 6.032], [3.497, 0.986, 12.331], [8.185, 4.082, 10.544], [1.608, 8.574, 11.793], [9.841, 3.925, 6.905], [8.269, 3.761, 15.929], [6.888, 1.913, 12.371], [1.081, 3.208, 11.62], [1.359, 10.039, 5.424], [8.41, 9.022, 7.372], [3.289, 8.158, 5.605], [5.456, 6.79, 6.401], [9.56, 4.938, 10.932], [3.045, 9.826, 7.617], [9.927, 9.384, 6.943], [4.41, 6.61, 9.987], [8.284, 3.799, 7.366], [2.658, 2.002, 10.034], [8.658, 9.88, 11.516], [10.483, 0.13, 6.07], [10.039, 6.422, 11.483], [7.74, 1.018, 5.952], [6.879, 6.454, 7.096], [4.402, 2.863, 6.112], [0.426, 1.409, 6.94], [2.734, 8.228, 12.9], [3.821, 6.833, 6.384], [3.861, 0.31, 5.341], [1.679, 0.415, 18.663], [6.094, 10.098, 15.12], [8.003, 7.577, 6.767], [0.567, 2.962, 7.331], [3.082, 6.84, 7.862], [1.65, 3.294, 10.109], [7.867, 2.301, 6.939], [8.279, 9.181, 8.964], [9.19, 0.723, 5.198], [6.716, 6.516, 8.715], [3.444, 5.372, 5.757], [4.472, 10.071, 8.391], [1.948, 3.514, 6.757], [7.644, 1.972, 13.797], [4.276, 10.487, 9.942], [2.856, 9.693, 5.987], [6.911, 4.99, 11.023], [7.98, 2.609, 11.265], [3.368, 5.728, 9.064], [6.5, 8.285, 10.702], [9.685, 10.137, 12.761], [8.104, 3.951, 8.958], [0.556, 2.949, 8.949], [3.469, 4.04, 6.707], [10.043, 6.291, 13.121], [7.447, 10.14, 6.734], [5.697, 3.055, 12.349], [6.974, 4.162, 16.877], [1.976, 9.868, 10.869], [0.553, 2.519, 12.989], [4.745, 5.45, 12.689], [3.98, 4.497, 8.212], [5.157, 0.792, 7.565], [2.258, 4.836, 9.914], [6.229, 0.435, 12.388], [3.067, 0.636, 10.812], [7.414, 4.981, 6.671], [8.092, 8.726, 10.512], [8.927, 7.405, 10.868], [7.826, 5.283, 20.031], [0.63, 3.59, 17.876], [4.06, 5.509, 19.418], [6.336, 9.636, 17.952], [5.907, 4.84, 20.033], [0.321, 8.977, 12.748], [2.311, 8.673, 20.059], [9.162, 3.604, 20.134], [3.677, 9.467, 17.185], [7.585, 7.294, 18.781], [2.288, 9.677, 23.814], [5.759, 8.679, 20.268], [2.286, 2.993, 22.288], [2.193, 0.027, 16.323], [5.786, 8.242, 22.294], [8.941, 4.898, 14.4], [4.037, 6.839, 21.808], [9.216, 0.0, 18.54], [9.288, 9.674, 23.818], [7.536, 9.361, 22.001], [2.286, 1.617, 23.761], [2.155, 5.709, 19.812], [3.111, 1.803, 16.897], [4.039, 0.328, 23.386], [4.592, 5.523, 14.657], [9.583, 9.762, 16.438], [2.287, 6.868, 23.763], [0.537, 9.361, 21.998], [0.54, 6.84, 21.807], [4.491, 7.172, 18.402], [0.536, 4.111, 21.995], [5.787, 2.994, 22.288], [7.538, 0.327, 23.387], [2.284, 4.426, 23.815], [7.535, 6.841, 21.807], [2.054, 3.016, 20.248], [4.036, 1.59, 21.804], [7.537, 5.577, 23.387], [0.539, 1.589, 21.802], [9.287, 2.993, 22.288], [0.058, 8.346, 17.881], [5.788, 4.422, 23.817], [9.808, 5.989, 19.357], [4.036, 5.577, 23.389], [7.538, 1.589, 21.804], [9.288, 6.746, 17.577], [0.538, 5.577, 23.386], [9.287, 6.864, 23.761], [0.491, 9.462, 19.514], [4.037, 4.111, 22.0], [4.997, 7.51, 14.777], [9.287, 8.243, 22.292], [0.303, 0.955, 16.439], [4.04, 9.364, 21.997], [9.287, 1.613, 23.757], [8.94, 9.952, 14.2], [2.288, 8.244, 22.291], [4.083, 9.122, 19.171], [0.538, 0.328, 23.384], [10.05, 5.988, 15.807], [3.015, 1.956, 18.915], [0.93, 9.082, 15.551], [5.786, 9.671, 23.822], [4.501, 0.689, 19.103], [9.288, 4.424, 23.815], [9.331, 8.606, 20.285], [7.545, 9.159, 19.501], [3.591, 3.983, 18.179], [0.636, 4.476, 19.721], [5.788, 1.611, 23.755], [7.538, 4.111, 21.998], [5.784, 6.862, 23.763], [0.994, 7.176, 11.111], [6.419, 2.766, 17.422], [10.424, 1.065, 12.638], [1.753, 2.443, 14.085], [8.131, 0.755, 16.307], [1.171, 7.226, 14.486], [9.316, 2.194, 17.57], [4.748, 9.534, 13.476], [3.447, 1.97, 13.86], [7.552, 0.484, 14.66], [5.452, 0.848, 16.925], [2.299, 3.765, 16.259], [3.522, 0.409, 14.796], [7.095, 5.039, 13.624], [7.901, 4.939, 17.999], [10.006, 3.503, 13.685], [5.969, 5.306, 16.255], [6.033, 7.855, 16.673], [8.299, 8.12, 16.388], [2.667, 5.738, 15.221]]}, "structure_after_r2SCAN": {"cell_angstrom": [10.5, 10.5, 29.0], "elements": "Si Si O O O Si O Si Si O O Si O O Si O O O O O O Si O O Si Si Si Si O O O Si O O O O Si O Si O O O O O Si O O O Si O O Si O Si O O Si O O O Si O Si O O O O O Si O Si O Hf O Hf O O O O O O O O O Hf Hf Hf Hf O O O O O O O Hf Hf Hf O O O O O Hf Hf O O O O Hf O Hf O O O Hf O Hf Hf O Hf O O Hf O O O O Hf Hf Hf O Hf O O O O O Hf O Hf O O O O O O O O Sm Sm Sm Al Al Sm Sm O O O O O Sm O O", "tags": "11010011101110000100101101000010011000100000001101111100010111110011101111111111112121212122211211222122222122221212212212121221212111212111122211111111111111111111", "positions_angstrom": [[6.078, 4.79, 12.292], [5.695, 7.516, 9.49], [6.332, 1.3, 5.178], [4.054, 3.526, 14.617], [5.314, 8.679, 8.385], [4.929, 1.329, 6.032], [3.443, 1.089, 12.271], [8.212, 4.184, 10.526], [1.539, 8.714, 11.667], [9.841, 3.925, 6.905], [8.16, 3.98, 15.835], [6.866, 2.063, 12.313], [1.083, 3.282, 11.597], [1.359, 10.039, 5.424], [8.41, 9.022, 7.372], [3.289, 8.158, 5.605], [5.456, 6.79, 6.401], [9.603, 5.035, 10.832], [3.045, 9.826, 7.617], [9.927, 9.384, 6.943], [4.414, 6.616, 9.974], [8.284, 3.799, 7.366], [2.705, 2.115, 9.971], [8.61, 9.969, 11.468], [10.483, 0.13, 6.07], [10.02, 6.52, 11.412], [7.74, 1.018, 5.952], [6.879, 6.454, 7.096], [4.402, 2.863, 6.112], [0.426, 1.409, 6.94], [2.684, 8.36, 12.737], [3.821, 6.833, 6.384], [3.861, 0.31, 5.341], [1.63, 0.624, 18.592], [6.078, 10.163, 15.024], [8.003, 7.577, 6.767], [0.567, 2.962, 7.331], [3.082, 6.84, 7.862], [1.643, 3.356, 10.089], [7.867, 2.301, 6.939], [8.279, 9.181, 8.964], [9.19, 0.723, 5.198], [6.716, 6.516, 8.715], [3.444, 5.372, 5.757], [4.472, 10.071, 8.391], [1.948, 3.514, 6.757], [7.52, 2.125, 13.788], [4.247, 10.508, 9.933], [2.856, 9.693, 5.987], [6.954, 5.122, 10.974], [8.03, 2.744, 11.287], [3.372, 5.74, 9.058], [6.455, 8.333, 10.701], [9.632, 10.265, 12.702], [8.104, 3.951, 8.958], [0.556, 2.949, 8.949], [3.469, 4.04, 6.707], [10.017, 6.396, 13.04], [7.447, 10.14, 6.734], [5.688, 3.204, 12.228], [6.9, 4.404, 16.809], [1.888, 10.022, 10.757], [0.498, 2.625, 12.958], [4.716, 5.579, 12.567], [3.98, 4.497, 8.212], [5.157, 0.792, 7.565], [2.227, 4.9, 9.887], [6.246, 0.581, 12.242], [3.039, 0.734, 10.75], [7.414, 4.981, 6.671], [8.042, 8.787, 10.513], [8.844, 7.46, 10.878], [7.692, 5.558, 19.941], [0.461, 3.901, 17.837], [3.929, 5.754, 19.359], [6.242, 9.888, 17.906], [5.786, 5.083, 19.95], [0.28, 9.12, 12.66], [2.202, 8.906, 20.002], [9.024, 3.833, 20.036], [3.606, 9.684, 17.116], [7.474, 7.517, 18.72], [2.161, 9.947, 23.727], [5.642, 8.916, 20.191], [2.159, 3.263, 22.202], [2.123, 0.265, 16.281], [5.659, 8.512, 22.207], [8.898, 5.059, 14.338], [3.909, 7.108, 21.721], [9.131, 0.228, 18.507], [9.161, 9.943, 23.732], [7.409, 9.63, 21.914], [2.159, 1.887, 23.674], [2.036, 5.961, 19.758], [3.042, 2.032, 16.85], [3.911, 0.598, 23.299], [4.528, 5.634, 14.542], [9.535, 10.034, 16.424], [2.16, 7.137, 23.677], [0.41, 9.63, 21.911], [0.412, 7.109, 21.72], [4.352, 7.412, 18.359], [0.409, 4.38, 21.909], [5.66, 3.264, 22.202], [7.411, 0.596, 23.3], [2.157, 4.695, 23.728], [7.408, 7.11, 21.721], [1.926, 3.262, 20.165], [3.908, 1.859, 21.718], [7.41, 5.847, 23.3], [0.412, 1.858, 21.716], [9.16, 3.263, 22.201], [0.004, 8.583, 17.832], [5.661, 4.692, 23.731], [9.678, 6.246, 19.324], [3.909, 5.847, 23.302], [7.411, 1.859, 21.717], [9.212, 6.993, 17.517], [0.41, 5.846, 23.299], [9.16, 7.134, 23.674], [0.395, 9.695, 19.471], [3.91, 4.381, 21.914], [4.884, 7.626, 14.615], [9.16, 8.513, 22.206], [0.23, 1.219, 16.429], [3.913, 9.633, 21.91], [9.16, 1.883, 23.67], [8.902, 10.109, 14.14], [2.161, 8.513, 22.204], [3.974, 9.378, 19.112], [0.411, 0.598, 23.298], [9.967, 6.171, 15.744], [2.935, 2.198, 18.868], [0.865, 9.356, 15.499], [5.659, 9.941, 23.736], [4.416, 0.932, 19.051], [9.16, 4.693, 23.729], [9.221, 8.842, 20.205], [7.429, 9.383, 19.427], [3.48, 4.215, 18.128], [0.509, 4.75, 19.686], [5.661, 1.881, 23.669], [7.41, 4.381, 21.912], [5.657, 7.132, 23.677], [0.925, 7.32, 10.984], [6.439, 3.012, 17.443], [10.334, 1.204, 12.564], [1.692, 2.492, 14.048], [8.021, 0.936, 16.246], [1.124, 7.441, 14.44], [9.098, 2.472, 17.671], [4.728, 9.615, 13.308], [3.397, 2.088, 13.795], [7.502, 0.609, 14.6], [5.36, 1.109, 16.775], [2.063, 3.95, 16.163], [3.533, 0.59, 14.776], [7.049, 5.205, 13.56], [7.825, 5.216, 17.894], [9.992, 3.644, 13.672], [5.851, 5.478, 16.172], [5.908, 8.076, 16.576], [8.267, 8.364, 16.352], [2.62, 5.89, 15.121]]}, "notes_on_the_results": {"known_limit": "Where our DFT code holds a lanthanide's 4f shell in the core, it uses pslibrary's PAW files with an added f projector. That projector was set by agreement with VASP, so a repeat in VASP isn't wholly independent. "}, "run_times": ["melt and quench of 2 cells with the learned potential PET-MAD, 64 runs (164 atoms): 2,030 to 4,439 s each on 4 vCPUs (AMD EPYC, Intel Xeon).", "r²SCAN relaxation in our DFT code, 128 runs (164 atoms): 111 to 1,265 s each on 16 vCPUs (AMD EPYC, Intel Xeon).", "HSE06 single point in our DFT code, 4 runs (164 atoms): 467 to 897 s each on 16 vCPUs (AMD EPYC, Intel Xeon)."]}